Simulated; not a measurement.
{"formula": "Yb2Ag7", "space_group": "Cmcm", "property": "orbital make-up of the electronic states", "method": {"name": "r²SCAN, with Löwdin's projections of the states", "program": "our DFT code", "known_error": "In our tests on 61 crystals, our DFT code and VASP agreed within 0.05 eV on a centre and 1 point on a share nine times in ten, but another choice of orbitals often changes a share by 10 to 60% of itself, and typically moves a centre by 0.1 eV, or by 0.3 for an early metal's d and 0.7 for a metal's p."}, "notes": ["Our DFT code projects the states on free atoms' orbitals, made orthogonal by Löwdin's method, and our own script averages over energy, so counts and shares are approximate.", "A shell's centre is the mean energy of the middle 80% of its filled states, over all its element's atoms, and its marks are the means around their 10% and 90% points. Its count includes its share of the bonds, so a formally empty shell has one too.", "Energies are from the Fermi level, and states are counted down to −12 eV, or −17 for Yb 5d. A shell may have gaps between its marks, so its centre is a mean and needn't be a level. Weight in a distant band can pull a mark far out, and the centre too.", "Densities of states are of both spins, and are converged to about 5%, except beside narrow peaks and in dips. Those at the Fermi level are averaged over about 0.1 eV, so beside a steep edge they take in its tail.", "The rest of the states lies in shells that aren't named, such as most elements' outer s, or in no orbital, as between the atoms. Most metals' empty p shells aren't projected on, so their neighbours' counts and shares take in part of that weight.", "The d shell of Yb is wide enough to take in part of the neighbours' states, so its weight in the filled states and at the Fermi level can be too high.", "These states are calculated without spin–orbit coupling, which would split Yb 4f.", "The remaining notes are on the crystal's structure and ground state.", "r²SCAN binds trivalent Yb too weakly, by about 0.6 eV for each Yb atom beyond its usual error, and divalent YbCl₂ by 0.4, in our tests against measurement. It also puts Yb's filled 4f levels too high, which narrows the gap of a compound of divalent Yb or closes it."], "values": {"filled_shells": {"Yb 5d": {"electrons_per_atom": 1.9, "centre_eV": -2.96, "lower_mark_eV": -6.0, "upper_mark_eV": -0.3}, "Yb 4f": {"electrons_per_atom": 13.8, "centre_eV": -0.26, "lower_mark_eV": -0.3, "upper_mark_eV": -0.2}, "Ag 4d": {"electrons_per_atom": 9.8, "centre_eV": -5.03, "lower_mark_eV": -6.2, "upper_mark_eV": -3.9}}, "states_at_the_fermi_level_per_eV_per_atom": 0.57, "mean_states_per_eV_per_atom_in_ranges_from_the_fermi_level": {"−1.5 to 0 eV": 2.33, "−0.3 to 0 eV": null, "0 to 0.3 eV": 0.42, "0 to 1.5 eV": 0.47}, "shares_at_the_fermi_level_percent": {"Yb 4f": 43, "Yb 5d": 23, "Ag 4d": 5, "the rest": 28}, "states_at_the_fermi_level_per_eV_per_atom_of_its_element": {"Yb 5d": 0.6, "Yb 4f": 1.11, "Ag 4d": 0.036}}, "structure": {"cell": {"a": 9.411, "b": 5.491, "c": 14.012}, "sites": [["Yb", "8f", 0, 0.1803, 0.1155], ["Ag", "4c", 0, 0.6754, 0.25], ["Ag", "8g", 0.2493, 0.9251, 0.25], ["Ag", "16h", 0.1624, 0.3246, 0.5753]], "relaxed_in": "r²SCAN", "starting_structure": "a calculated one from the Materials Project"}, "ground_state": {"method": "r²SCAN", "program": "our DFT code", "energy_above_hull_meV_per_atom": 0, "magnetic_order": "none"}, "notes_on_the_results": {"notes": ["No value is given for the mean density of states from −0.3 to 0 eV, since the k-mesh may be too coarse for it.", "Within 1.5 eV of the Fermi level the density of states, per eV and atom and averaged over about 0.1 eV, is highest (14.96) at −0.25 eV. It stays above half of that from −0.38 to −0.18 eV. Within 1.5 eV of the Fermi level it is lowest (0.24) at −1.20 eV."]}, "run_times": {"this_property": ["Our DFT code, r²SCAN single point with density of states (18 atoms, 192 k-points, 980-point k-mesh for the density of states): 1.7 min on 16 vCPUs (Intel Xeon)."]}}